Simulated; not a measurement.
{"formula": "La2YS3", "space_group": "P-3m1", "property": "optical response and colour of a metal", "method": {"name": "r²SCAN", "program": "dft", "known_error": "In our tests on 21 metals, its reflectance near 633 nm missed the measured one by 4 percentage points in the median, but by 19 to 28 in copper, TiN and AuAl₂, and in an earlier test by 38 in VN."}, "notes": ["The spectrum is that of independent particles, without local fields or spin–orbit coupling. The free electrons' damping isn't calculated, but taken as 0.1 eV. The transitions between bands are smeared by 0.1 eV, and their lifetimes, which would smooth peaks and dips, are left out.", "A reflectance is a flat surface's at normal incidence, and the colour is that of its mirror reflection in daylight. They and ε are means over polarisations. The film is free-standing and has that mean ε, and the sunlight is AM1.5G. The sphere is far smaller than the wavelength, and a value for a range is a mean over photon energy.", "r²SCAN misplaces the f levels of La, so the transitions from or to them are unreliable.", "The lowest plasmon is taken as the first energy at which ε₁ rises through zero with an ε₂ under 2, or under 5 if that zero is sharp. The strongest peak of energy loss can lie far higher. Over 8 eV ε₁ often grazes zero, so the plasmon can be many eV wide, and another zero could have counted. Its energy hasn't been tested against measurement."], "structure": {"cell": {"a": 4.062, "c": 10.072}, "sites": [["La", "2d", "1/3", "2/3", 0.3288], ["Y", "1a", 0, 0, 0], ["S", "1b", 0, 0, 0.5], ["S", "2d", "1/3", "2/3", 0.8504]], "relaxed_in": "r²SCAN", "starting_structure": "a calculated one from the Open Quantum Materials Database"}, "values": {"unscreened_plasma_energy_of_free_electrons_eV": 5.47, "least_unscreened_plasma_energy_over_polarisations_eV": 5.32, "polarisation_of_plasmon_and_onset": "none, as they are those of the mean ε", "lowest_plasmon_eV": 12.08, "interband_onset_eV": null, "reflectance_percent": {"450 nm": 26, "550 nm": 39, "633 nm": 67, "650 nm": 71}, "permittivity_at_633_nm": {"ε1": -4.1, "ε2": 2.3}, "interband_ε2": {"0.5 eV": 20, "0.75 eV": 6.4, "1 eV": 3.3, "1.25 eV": 2.1, "1.5 eV": 1.8, "2 eV": 1.9, "3 eV": 1.7, "5 eV": 3.5}, "plasmonic_quality_−ε1/ε2_at_633_nm": 1.8, "colour_CIELAB": {"L*": 73, "a*": 16, "b*": 25, "C*": 30}, "sunlight_absorbed_by_an_opaque_piece_percent": 33, "daylight_through_a_10_nm_film_percent": 75, "width_of_hyperbolic_range_eV": 0.0, "absorption_of_a_small_sphere_in_water_um2_per_um3": {"400 to 700 nm": 54, "700 to 1350 nm": 6.9}, "mean_interband_ε2_from_800_to_2500_nm": 5.0}, "ground_state": {"method": "r²SCAN", "program": "dft", "energy_above_hull_meV_per_atom": 3, "magnetic_order": "none"}, "notes_on_the_results": {"notes": ["The free electrons' plasma energy is 5.47 eV (5.3 across c and 5.7 along c). The mean ε₁ first rises through zero at 2.90 eV, but with an ε₂ of 2.1 that is too damped to count as a plasmon. With such a loss a zero counts only if its width is under a fifth of its energy, and this one's width is 1.31 eV. The lowest zero that is sharp, or has little loss, is the plasmon at 12.08 eV.", "Up to 8 eV, the mean ε₂ of the transitions between bands has local peaks of 2.8 at 2.5 eV and 8.2 at 6.2 eV. It is already over 1 at 0.3 eV, the lowest energy that is looked at, so no onset is given. But it falls under 1 higher up. Counting only energies below 5 eV, it stays there longest from 3.46 eV, and that stretch ends at 3.86 eV. A clear window, in which it stays under 1 just above the plasmon, is looked for only where the plasmon lies under 5 eV.", "At 633 nm, depending on the polarisation, it reflects 66% across c and 70% along c, a contrast of 4 points.", "Between 0.5 and 5 eV, a small sphere of it in water absorbs with its most prominent peak at 2.05 eV, where its cross-section for each volume is 96 μm² per μm³ and ε is −3.5 + 2.0i for the polarisation that absorbs most. The sphere's plasmon needs ε₁ near −3.5 and a small ε₂.", "From 2.81 eV to 2.93 eV, ε₁ is negative for one polarisation and positive for another. But to count as hyperbolic it has to be larger in size than ε₂ in both, and no such range is 0.05 eV wide. Within that stretch it comes nearest at 2.88 eV, where ε is −0.18 + 2.2i across c and 0.16 + 1.9i along c."]}, "run_times": {"this_property": ["r²SCAN single point with independent-particle optics (6 atoms, 540 k-points, 96 bands, k·p interpolation between the k-points): 49 s on 4 vCPUs (AMD EPYC)."]}}